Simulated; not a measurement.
{"formula": "Ti2Se3", "space_group": "R-3c", "property": "magnetic ordering temperature, exchange couplings and magnons", "method": {"name": "r²SCAN linear response, with a classical Monte Carlo", "program": "The DFT code and UppASD 6.0.2"}, "notes": ["These values belong to the calculated collinear order, which may well not be the real one, and another order would have others.", "The spins are turned slightly, with all the electrons free to relax, and the energy is mapped on E = −Σ J e·e over pairs of unit vectors, so a positive J favours parallel spins.", "The Curie–Weiss temperature is much rougher than an ordering temperature, and can have the wrong sign where couplings compete.", "A coupling's neighbours are the number of such pairs that an atom of its first site has, on average.", "The remaining notes are on the crystal's structure and ground state.", "Without a U, r²SCAN can turn an insulating sulfide or selenide with moments into a metal, as r²SCAN did GaV₄S₈ in our tests, though most such metals had no gap in HSE06 either.", "r²SCAN can give a metal moments that are too large, or that the real one lacks, and can choose the wrong order."], "caution": "Some of these results are doubtful; see the notes after them.", "values": {"curie_temperature_K": 665, "mean_field_temperature_K": 834, "curie_weiss_temperature_K": 834, "model_keeps_the_order": true, "magnon_bandwidth_meV": 617, "spin_wave_stiffness_meV_Å2": 1280, "exchange_stiffness_pJ_per_m": 9.8, "mean_spins_with_what_they_induce_μB": {"Ti": 1.0}, "chief_couplings": [{"pair": "Ti–Ti", "distance_Å": 3.13, "neighbours": 1, "J_meV": 22.6}, {"pair": "Ti–Ti", "distance_Å": 3.66, "neighbours": 3, "J_meV": 25.2}, {"pair": "Ti–Ti", "distance_Å": 4.67, "neighbours": 3, "J_meV": 14.2}, {"pair": "Ti–Ti", "distance_Å": 4.74, "neighbours": 6, "J_meV": 11.2}, {"pair": "Ti–Ti", "distance_Å": 5.92, "neighbours": 1, "J_meV": 8.3}, {"pair": "Ti–Ti", "distance_Å": 6.33, "neighbours": 6, "J_meV": -1.6}, {"pair": "Ti–Ti", "distance_Å": 7.87, "neighbours": 3, "J_meV": 2.1}]}, "structure": {"cell": {"a": 6.331, "c": 18.106}, "sites": [["Ti", "12c", 0, 0, 0.1636], ["Se", "18e", 0.3305, 0, 0.25]], "relaxed_in": "r²SCAN", "starting_structure": "a calculated one from the Alexandria database"}, "ground_state": {"method": "r²SCAN", "program": "dft", "energy_above_hull_meV_per_atom": 51, "magnetic_order": "ferromagnetic"}, "notes_on_the_results": {"notes": ["In this calculation it is a metal.", "All of one atom's couplings add up to: Ti +216 meV. The model fades them out between 12 and 24 Å, and each sum is of the faded ones, though the chief couplings are given whole.", "In the model this order is stable against every small turn, so no spiral, canting or other order lies lower.", "Moments this small change their size as they turn, which the model leaves out, so the temperatures may be wrong by a factor of two or more.", "The magnons are from linear spin-wave theory without anisotropy. Their stiffness is the geometric mean of three principal values that run from 1200 to 1500 meV Å². The higher magnons would be broadened by the electrons' spin flips. The model holds these small moments at a fixed size, so its magnons may be far off.", "The response is on a k-mesh of 448 points, with a smearing of 0.1 eV.", "A metal's distant couplings converge slowly. In our test on 142 metals of up to 16 atoms, by the force theorem, a k-mesh 1.5 times as fine, with the couplings faded out by 36 Å, changed the mean-field temperature by a median 1%. It changed those stiffnesses and magnon speeds that we would give as values by a median 3%, and one in ten by over 14%, and it reversed the order's stability against small turns in 9 of the metals.", "The remaining notes are on the crystal's structure and ground state.", "The crystal lies 51 meV per atom above another structure of this formula, one from OQMD in space group P2_1/m.", "The Ti ions lie on a symmetry axis and, by a rough count from the net moment, may have their d level partly filled, and no run started from a Jahn–Teller distortion that alternates from ion to ion. So r²SCAN could have missed a gap that needs such a distortion, or an order of the orbitals or charges."]}, "run_times": {"this_property": ["r²SCAN single point (10 atoms, 108 k-points, spin-polarised, light settings): 12 s on 4 vCPUs (Intel Xeon).", "r²SCAN single point with exchange couplings (10 atoms, 448 k-points, spin-polarised): 2.9 min on 16 vCPUs (Intel Xeon).", "UppASD, classical Heisenberg Monte Carlo temperature scan with the model's ground state and spin waves (4 spins and 2,190 couplings per cell, supercells of some thousands of spins): 7.8 min on 2 vCPUs (AMD EPYC).", "Together these used 63 vCPU-minutes."]}}